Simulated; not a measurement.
{"formula": "Mn3Ta2O8", "space_group": "I4_1/a", "property": "relaxed structure and ground state", "method": {"name": "rVV10", "program": "VASP 6.6.1", "in_general": "The crystal is relaxed with density functional theory in VASP, a plane-wave PAW code, using rVV10, a nonlocal van der Waals functional, with spin. DFT starts from a learned potential's guess (PET-MAD or PET-OMat) where that lies near the starting structure, and from the starting structure too where the guess goes far. A few collinear magnetic orders are tried wherever a moment survives, and the relaxation keeps the starting symmetry unless such an order lowers it. All this is at 0 K, for perfectly ordered crystals, without zero-point energy, spin–orbit coupling or a Hubbard U. VASP gives the energies, forces and stresses, and our own optimiser moves the atoms and the cell, with the stress corrected for the finite cutoff.", "caveats": ["This functional's exchange is a GGA's, which makes a magnetic insulator's gap far too narrow, or closes it. In our test rev-vdW-DF2 gave NiCl₂ 1.0 eV, where HSE06 gave 4.2."]}, "notes": ["This functional's exchange is a GGA's, which makes a magnetic insulator's gap far too narrow, or closes it. In our test rev-vdW-DF2 gave NiCl₂ 1.0 eV, where HSE06 gave 4.2."], "values": {"volume_Å3_per_atom": 12.23, "density_g_per_cm3": 6.84, "formation_energy_eV_per_atom": -2.329, "band_gap_eV": 1.49, "least_direct_gap_eV": 1.5, "magnetic_order": "antiferromagnetic", "net_spin_moment_μB_per_formula_unit": 0.0, "largest_atomic_spin_moment_μB": 4.06}, "structure": {"origin_choice": 2, "cell": {"a": 11.343, "c": 9.887}, "sites": [["Mn", "4a", 0, 0.25, 0.125], ["Mn", "4b", 0, 0.25, 0.625], ["Mn", "16f", 0.11, 0.0429, 0.4094], ["Ta", "16f", 0.0743, 0.0531, 0.8689], ["O", "16f", 0.0373, 0.3958, 0.0223], ["O", "16f", 0.049, 0.3752, 0.4719], ["O", "16f", 0.0702, 0.4509, 0.7557], ["O", "16f", 0.1719, 0.4602, 0.2526]], "relaxed_in": "rVV10", "starting_structure": "a measured one from the Crystallography Open Database", "before_relaxation": {"space_group": "I4_1/a", "origin_choice": 2, "cell": {"a": 11.213, "c": 9.772}, "sites": [["Mn", "4a", 0, 0.25, 0.125], ["Mn", "4b", 0, 0.25, 0.625], ["Mn", "16f", 0.1206, 0.0479, 0.4031], ["Ta", "16f", 0.0776, 0.0562, 0.8703], ["O", "16f", 0.0371, 0.3971, 0.0187], ["O", "16f", 0.0491, 0.379, 0.4598], ["O", "16f", 0.0589, 0.4478, 0.7507], ["O", "16f", 0.1828, 0.4632, 0.2421]]}}, "measured": ["Measured at 100 K: a = 11.213 Å and c = 9.772 Å (Rickert et al., Inorganic Chemistry, 2015; COD 4343261). The relaxed volume is 3.5% larger. In the measured cell, the relaxed fractional coordinates put every atom within 0.17 Å of its measured place."], "notes_on_the_results": {"notes": ["Relaxed Mn₃Ta₂O₈: space group I4_1/a, 52 atoms in the primitive cell, 12.23 Å³ per atom, 6.84 g/cm³", "Neighbours: Mn1 has 4 O at 1.99 Å [MnO₄ tetrahedron, angles 105 to 119°]. Mn2 has 8 O (4 at 2.15 and 4 at 2.74 Å). Mn3 has 6 O at 1.99 to 2.67 Å [1 more O at 2.95 Å]. Ta has 6 O at 1.94 to 2.13 Å [TaO₆ octahedron, angles 75 to 106°]. O1 has 2 Mn at 1.99 and 2.67 Å and 2 Ta at 2.06 and 2.13 Å. O2 has 1 Ta at 1.99 Å and 3 Mn (1 at 2.12, 1 at 2.15 and 1 at 2.34 Å). O3 has 1 Ta at 1.98 Å and 3 Mn (1 at 1.99, 1 at 2.04 and 1 at 2.74 Å). O4 has 2 Ta at 1.94 and 2.02 Å (152° apart) and 1 Mn at 2.61 Å. The shortest Mn–Mn distance is 3.22 Å, Ta–Ta 3.32 Å and Mn–Ta 3.35 Å.", "Formation energy: −2.329 eV per atom, from antiferromagnetic γ-Mn (space group I4/mmm, not its usual form), bcc Ta (space group Im-3m) and O₂ molecules.", "Magnetism: antiferromagnetic, with no net moment. Spins are opposed in all of the Mn3–Mn3 pairs at 3.22 Å and in all of the Mn2–Mn3 pairs at 3.41 Å. The moments within atomic spheres, whose radii are about 0.4 of each atom's shortest bond and so grow with it, are Mn1 ±3.71, Mn2 ±4.06, Mn3 ±3.83, O1 ±0.06 μB. A doubled cell would be over our limit of 80 atoms, so spins that are one cell apart were parallel in every start.", "This is the lowest state found from eight collinear starts. On the structure relaxed from parallel spins, rougher runs with fewer k-points give the states these energies in meV per Mn, by the share of pairs that are opposed: this order (all of Mn3–Mn3 at 3.31 Å, all of Mn2–Mn3 at 3.44 Å and none of Mn1–Mn3 at 3.86 Å), −74; all of Mn3–Mn3 at 3.31 Å, all of Mn2–Mn3 at 3.44 Å and all of Mn1–Mn3 at 3.86 Å, −73; all of Mn3–Mn3 at 3.31 Å, none of Mn2–Mn3 at 3.44 Å and all of Mn1–Mn3 at 3.86 Å, −64; parallel, 0. With each relaxed and with the full k-points, this state lies 79 meV per Mn below parallel spins. The list leaves out further states, from −63 up.", "Band gap (rVV10): 1.49 eV, indirect, from the zone-boundary point k = (0.5, 0.5, 0.5) to Γ. The least direct gap is 1.50 eV, at Γ. Here k is in the reciprocal axes of the conventional cell."]}, "run_times": {"this_calculation": ["The learned potential PET-OMat, first guess at the structure, which DFT may not use (52 atoms): 11 s on 4 vCPUs (Intel Xeon).", "VASP, rVV10 single point, 11 runs (52 atoms, spin-polarised): from 8.4 min (3×3×3 k-mesh, light settings) to 26 min (32 k-points) on 32 vCPUs, summing to 2.4 h.", "The learned potential PET-OMat, finite-difference Hessian to precondition DFT's relaxation, 3 runs (52 atoms): 18 to 21 s each on 4 vCPUs (AMD EPYC), summing to 58 s.", "VASP, rVV10 relaxation, 3 runs (52 atoms, spin-polarised): from 28 min (3×3×3 k-mesh, 3 steps) to 2.8 h (2×2×2 k-mesh, 7 steps) on 32 vCPUs, summing to 3.8 h.", "VASP, rVV10 single point with band energies (52 atoms, 32 k-points, bands at 57 k-points, spin-polarised): 2.1 h on 32 vCPUs (AMD EPYC).", "Together these used 262 vCPU-hours."]}}